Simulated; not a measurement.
{"formula": "Y3MgNi", "space_group": "P2_1/m", "property": "magnetic ground state among collinear orders", "method": {"name": "r²SCAN", "program": "dft", "known_error": "On metals with no moment on V to Ni or in an f shell in our tests, it told rightly whether a magnet has a net moment or is an antiferromagnet in 4 of 7, gave moments to 7 of 18 that have no magnetic order, and made weak magnets' moments several times too large. Its competing phases and elements may have used any of our builds. Put on one zero, their energies agreed within 0.13 meV per atom in nine of ten, but about one magnetic run in fifty ended in another state."}, "notes": ["The moments are spins alone, and a site's is that within a sphere whose radius is about 0.4 of its atom's shortest bond.", "A label such as Y1 counts that element's sites, in the structure's order.", "r²SCAN can give a metal moments that are too large, or that the real one lacks, and can choose the wrong order."], "caution": "Some of these results are doubtful; see the notes after them.", "values": {"magnetic_order": "antiferromagnetic", "kind_of_order_is_decided_in_this_method": true, "net_moment_μB_per_formula_unit": 0.0, "site_moments_μB": {"Y1": [0.23, -0.23], "Y2": [0.06, -0.06], "Y3": [0.05, -0.05]}, "list_of_orders": [{"order": "the ground state's order (spins opposed in none of the Y1–Y1 pairs at 3.67 Å, none at 6.26 Å and all at 8.20 Å)", "energy_meV_per_magnetic_atom": -24}, {"order": "spins opposed in all of the Y1–Y1 pairs at 3.67 Å, all at 6.26 Å and all at 8.20 Å", "energy_meV_per_magnetic_atom": -14.5}, {"order": "spins opposed in none of the Y1–Y1 pairs at 3.67 Å, all at 6.26 Å and all at 8.20 Å", "energy_meV_per_magnetic_atom": -6.5}, {"order": "spins opposed in none of the Y1–Y1 pairs at 3.67 Å, all at 6.26 Å and none at 8.20 Å", "energy_meV_per_magnetic_atom": -3.2}, {"order": "parallel spins", "energy_meV_per_magnetic_atom": 0}]}, "structure": {"cell": {"a": 8.658, "b": 3.721, "c": 9.135, "beta": 114.47}, "sites": [["Y", "2e", 0.0025, 0.25, 0.1739], ["Y", "2e", 0.6399, 0.25, 0.7732], ["Y", "2e", 0.7724, 0.25, 0.4491], ["Mg", "2e", 0.3374, 0.25, 0.9066], ["Ni", "2e", 0.3895, 0.25, 0.446]], "relaxed_in": "r²SCAN", "starting_structure": "a calculated one from the Alexandria database"}, "ground_state": {"method": "r²SCAN", "program": "dft", "energy_above_hull_meV_per_atom": 66}, "notes_on_the_results": {"notes": ["By their coarse meshes of k-points, the list's energies can be several meV off.", "Spins are parallel out to 7.44 Å, and opposed in all of the Y1–Y1 pairs at 8.15 Å and in none at 8.18 Å. The spins form alternating (100) layers, 7.9 Å apart.", "This is the lowest state found from ten collinear starts. The list's distances and energies, per magnetic atom, are from rougher runs with fewer k-points, on the structure relaxed from parallel spins. With the two compared states relaxed and with the full k-points, this state lies 25 meV per magnetic atom below parallel spins. The list leaves out further states, from +2.8 up. The atoms that count as magnetic here are 1/3 of the Y."]}}